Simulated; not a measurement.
{"material": "Lu₃Si₅ on AlSb(001)", "family": "semiconductors under one contact", "design": {"semiconductor": "AlSb", "face": "(001)", "contact": "Lu3Si5"}, "name": "Lu₃Si₅ on AlSb(001)", "semiconductor": "AlSb", "semiconductor_face": "(001)", "contact": "Lu3Si5", "contact_structure": "AlB₂ type with ordered vacancies", "contact_space_group": "P-62m", "spin": "none, so any magnetic order is left out", "terminating_element": null, "segregated_element": null, "method": "Periodic cells of alternating semiconductor and contact, each with two interfaces and its own orientation of the contact, which takes the strain. The learned potential PET-MAD chose each cell's endings and arrangement. Our DFT code then relaxed all but the semiconductor's middle in r²SCAN (PAW, 480 eV). A barrier joins r²SCAN's Fermi level to the bulk's HSE06 band edges through the electrostatic potential in that middle, with spin–orbit coupling in the valence edge. It and the interface energy are means of the cell's two interfaces. The interface energy is against the bulk semiconductor and the strained contact, whose strain energy is the learned potential's, at the chemical potentials given, which are in the middle of any range that is left free, and against the pure element for any added atoms. That with no reservoir has each cell at the potentials that favour it least, of those that the two crystals allow. A relaxation has settled once its forces are under 0.12 eV/Å and the next step promises under 0.03 eV, or once they are under 0.35 eV/Å and two steps have gained under 0.03 eV.", "check_against_measurements": {"summary": "The calculated electron barriers were compared with 84 published values, for cleanly laid metals and a few silicides on 16 semiconductors, and their difference between two semiconductors under one contact was 0.42 eV off (root mean square), or 0.38 eV without two partly finished cases. Diamond, SiC, GaN and ZnO were then set aside, as their barriers had been 0.6 to 1.2 eV off in separate checks of changing the contact, and on the other eleven it was 0.30 eV off, against 0.58 eV for predicting none, with barriers that were 0.16 eV too low on average, and nearly 0.4 eV on ZnS, ZnTe and CdTe. The difference between two contacts on one III–V crystal was worse than predicting none, and so was that between two nitrides or other such compounds on Si or Ge. On Ge, counting a later comparison, six of the seven contacts that were calculated under 0.35 eV measure 0.49 to 0.60. The ordered alloys, InAs, GaSb, AlSb, AlP, BP, BAs, BeTe, CdSe, the polar faces of CdS, compound contacts on any of these but Si and Ge, hole barriers, interface energies and the effect of changing the face are unchecked.", "properties": {"electron barrier": {"bar": "missed, with an error in a change of 0.42 eV, against a bar of 0.40 and 1.50 for predicting no change, once two partly finished cases are counted", "least_change_taken_as_resolved": "0.45 eV"}}, "failed": {"a barrier's change between two contacts on one III–V crystal": "an error in a change of 0.22 eV, against a bar of 0.40 and 0.17 for predicting no change", "a barrier's change between two nitrides or other such compounds on Si or Ge": "an error in a change of 0.36 eV, against a bar of 0.40 and 0.26 for predicting no change"}}, "known_limit": "Where our DFT code holds a lanthanide's 4f shell in the core, it uses pslibrary's PAW files with an added f projector. That projector was set by agreement with VASP, so a repeat in VASP isn't wholly independent.", "notes": ["with one cell, the barrier is that of the arrangement found, and another search could give a different one", "the 4f electrons of Lu are held in the core, as for a trivalent atom", "every interface is clean and at 0 K; the search lets the outer 3 to 4 Å of each crystal mix, which for a reactive metal can take up most or all of the contact, as that may be only 11 Å thick", "the search is short and can miss the lowest arrangement, and the barriers have no image lowering or band bending", "the k-mesh is shifted to leave out the zone's centre, so states at a band's very edge aren't sampled; a negative barrier means that the Fermi level lies in the band, and its size is rough", "VASP supplied the band edges' small steps from the k-mesh to the true extrema, and the spin–orbit shift"], "electron_barrier_eV": 0.69, "hole_barrier_eV": 0.88, "hse06_band_gap_eV": 1.57, "interface_energy_J_per_m2": 0.55, "interface_energy_with_no_reservoir_J_per_m2": 0.98, "values_are": "means over the cells", "cells_without_a_result": 0, "barrier_standard_error_eV": 0.27, "barrier_standard_error_is": "from the difference between a cell's two interfaces", "chemical_potentials_against_the_elements_eV": {"Al": -0.27, "Sb": -0.27, "Lu": -0.87, "Si": -0.52}, "cells": [{"contact_face": "(10-10)", "contact_strains_percent": [1.5, -4.1], "area_angstrom2": 76.4, "formula": "Al33Lu29Sb36Si42", "electron_barrier_eV": 0.69, "hole_barrier_eV": 0.88, "interface_energy_J_per_m2": 0.55, "rough_electron_barriers_at_the_semiconductors_upper_and_lower_faces_from_the_field_in_its_middle_eV": [0.42, 0.96], "k_mesh": [4, 2, 1], "largest_force_eV_per_angstrom": 0.102, "relaxation_settled": true, "thickest_mixed_layer_angstrom": 0.4, "contact_atoms": 71, "contact_atoms_over_3.6_angstrom_from_the_semiconductors": 55, "structure_from_the_learned_potential": {"lattice_angstrom": [[4.37, 4.37, 0.0], [-8.74, 8.74, 0.0], [3.942, -0.32, 44.249]], "species": ["Si", "Si", "Si", "Si", "Si", "Lu", "Lu", "Lu", "Si", "Si", "Si", "Si", "Lu", "Si", "Si", "Lu", "Lu", "Lu", "Lu", "Sb", "Sb", "Sb", "Sb", "Al", "Al", "Al", "Al", "Sb", "Sb", "Sb", "Sb", "Al", "Al", "Al", "Al", "Sb", "Sb", "Sb", "Sb", "Al", "Al", "Al", "Al", "Sb", "Sb", "Sb", "Sb", "Al", "Al", "Al", "Al", "Sb", "Sb", "Sb", "Sb", "Al", "Al", "Al", "Al", "Sb", "Sb", "Sb", "Sb", "Al", "Al", "Al", "Al", "Sb", "Sb", "Sb", "Sb", "Al", "Al", "Al", "Al", "Sb", "Sb", "Sb", "Sb", "Al", "Al", "Al", "Al", "Sb", "Sb", "Sb", "Sb", "Lu", "Al", "Si", "Lu", "Lu", "Si", "Si", "Si", "Si", "Si", "Si", "Lu", "Lu", "Lu", "Lu", "Lu", "Lu", "Si", "Si", "Si", "Si", "Si", "Si", "Lu", "Lu", "Lu", "Si", "Si", "Si", "Si", "Si", "Si", "Si", "Si", "Si", "Lu", "Lu", "Lu", "Lu", "Lu", "Lu", "Si", "Si", "Si", "Si", "Si", "Si", "Lu", "Lu", "Lu", "Si", "Si", "Si"], "cartesian_positions_angstrom": [[-7.509, 7.73, -18.289], [-4.532, 4.836, -18.397], [-1.659, 1.966, -18.386], [1.101, 4.694, -17.929], [-1.795, 7.588, -17.942], [-1.788, 4.706, -17.775], [-4.666, 7.569, -17.828], [1.084, 1.829, -17.799], [-4.788, 10.456, -17.7], [-6.813, 8.387, -16.188], [-4.149, 5.321, -16.015], [-1.18, 2.374, -16.02], [0.346, 6.843, -16.107], [-2.542, 7.023, -15.78], [0.559, 3.947, -15.741], [3.457, 3.942, -15.912], [-2.586, 9.901, -15.985], [-1.949, 4.561, -14.156], [-6.51, 8.749, -13.563], [-4.38, 6.567, -13.195], [-0.056, 2.132, -13.202], [-4.37, 10.939, -13.328], [0.084, 6.708, -13.1], [2.159, 2.363, -11.619], [-2.168, 6.695, -11.616], [-2.178, 10.722, -11.607], [2.212, 6.466, -11.548], [-6.561, 8.73, -10.181], [-2.155, 4.403, -10.132], [-2.228, 8.718, -9.925], [2.194, 4.38, -9.932], [-4.316, 4.379, -8.519], [-8.68, 8.734, -8.503], [-0.049, 4.379, -8.478], [-4.454, 8.736, -8.486], [0.004, 2.18, -6.963], [0.006, 6.572, -6.961], [-4.377, 6.549, -6.96], [-4.37, 10.925, -6.962], [-2.185, 10.925, -5.408], [2.185, 2.185, -5.408], [-2.185, 2.185, -5.408], [-2.185, 6.555, -5.408], [-6.555, 8.74, -3.863], [2.185, 4.37, -3.863], [-2.185, 4.37, -3.863], [-2.185, 8.74, -3.863], [0.0, 8.74, -2.318], [-4.37, 8.74, -2.318], [0.0, 0.0, -2.318], [0.0, 4.37, -2.318], [-4.37, 6.555, -0.772], [-4.37, 10.925, -0.772], [0.0, 2.185, -0.772], [0.0, 6.555, -0.772], [-2.185, 2.185, 0.772], [-2.185, 6.555, 0.772], [-2.185, 10.925, 0.772], [2.185, 2.185, 0.772], [-2.185, 4.37, 2.318], [-2.185, 8.74, 2.318], [-6.555, 8.74, 2.318], [2.185, 4.37, 2.318], [0.0, 0.0, 3.863], [0.0, 4.37, 3.863], [-4.37, 4.37, 3.863], [-4.37, 8.74, 3.863], [0.0, 2.185, 5.408], [0.0, 6.555, 5.408], [-4.37, 6.555, 5.408], [-4.37, 10.925, 5.408], [-2.173, 10.934, 6.921], [2.172, 2.246, 6.934], [-2.178, 2.124, 6.944], [-2.195, 6.549, 6.922], [-6.58, 8.778, 8.432], [-2.152, 4.341, 8.44], [-2.161, 8.742, 8.477], [2.174, 4.361, 8.606], [-4.398, 8.876, 9.918], [0.06, 8.626, 9.962], [-4.308, 13.089, 10.068], [-0.075, 4.371, 10.102], [-4.351, 6.584, 11.279], [-0.009, 2.153, 11.659], [-4.226, 10.925, 11.774], [-0.094, 6.552, 11.827], [-2.156, 8.765, 12.484], [2.203, 3.105, 12.907], [2.199, 5.819, 13.022], [-2.8, 5.055, 13.315], [-5.993, 8.09, 13.3], [-3.53, 7.455, 14.665], [-0.52, 4.414, 14.828], [-5.25, 5.701, 14.774], [-6.57, 10.361, 14.919], [-2.218, 2.817, 15.004], [-8.2, 8.707, 15.005], [-3.687, 10.286, 15.237], [-0.692, 7.268, 15.258], [2.202, 4.442, 15.537], [-0.009, 2.222, 16.921], [-2.931, 5.124, 16.867], [-5.842, 8.038, 16.87], [-5.852, 10.906, 17.086], [-0.087, 5.098, 17.058], [-2.975, 8.001, 16.931], [-4.215, 12.558, 17.384], [1.585, 6.724, 17.407], [-1.328, 9.64, 17.211], [2.047, 4.276, 18.912], [-0.885, 7.222, 18.847], [-3.739, 10.095, 18.852], [-6.972, 9.807, 18.88], [-1.151, 4.013, 18.885], [-4.035, 6.935, 18.828], [-4.237, 12.54, 20.299], [1.569, 6.736, 20.265], [-1.328, 9.641, 20.291], [-5.876, 10.892, 20.743], [-0.074, 5.097, 20.746], [-2.975, 7.996, 20.74], [-0.016, 2.217, 20.838], [-2.933, 5.14, 20.828], [-5.83, 8.038, 20.829], [2.17, 4.398, 22.475], [-0.747, 7.322, 22.5], [-3.649, 10.224, 22.501], [-8.053, 8.721, 22.587], [-2.25, 2.914, 22.575], [-5.152, 5.823, 22.594], [-6.416, 10.367, 23.059], [-0.604, 4.551, 23.057], [-3.505, 7.466, 23.064], [-0.15, 2.079, 24.426], [-3.077, 5.009, 24.493], [-5.962, 7.9, 24.502], [-4.766, 12.049, 24.462], [1.08, 6.201, 24.452], [-1.815, 9.162, 24.514]]}, "structure_relaxed_in_r2scan": {"lattice_angstrom": [[4.37, 4.37, 0.0], [-8.74, 8.74, 0.0], [3.948, -0.305, 44.23]], "species": ["Si", "Si", "Si", "Si", "Si", "Lu", "Lu", "Lu", "Si", "Si", "Si", "Si", "Lu", "Si", "Si", "Lu", "Lu", "Lu", "Lu", "Sb", "Sb", "Sb", "Sb", "Al", "Al", "Al", "Al", "Sb", "Sb", "Sb", "Sb", "Al", "Al", "Al", "Al", "Sb", "Sb", "Sb", "Sb", "Al", "Al", "Al", "Al", "Sb", "Sb", "Sb", "Sb", "Al", "Al", "Al", "Al", "Sb", "Sb", "Sb", "Sb", "Al", "Al", "Al", "Al", "Sb", "Sb", "Sb", "Sb", "Al", "Al", "Al", "Al", "Sb", "Sb", "Sb", "Sb", "Al", "Al", "Al", "Al", "Sb", "Sb", "Sb", "Sb", "Al", "Al", "Al", "Al", "Sb", "Sb", "Sb", "Sb", "Lu", "Al", "Si", "Lu", "Lu", "Si", "Si", "Si", "Si", "Si", "Si", "Lu", "Lu", "Lu", "Lu", "Lu", "Lu", "Si", "Si", "Si", "Si", "Si", "Si", "Lu", "Lu", "Lu", "Si", "Si", "Si", "Si", "Si", "Si", "Si", "Si", "Si", "Lu", "Lu", "Lu", "Lu", "Lu", "Lu", "Si", "Si", "Si", "Si", "Si", "Si", "Lu", "Lu", "Lu", "Si", "Si", "Si"], "cartesian_positions_angstrom": [[-7.465, 7.758, -18.374], [-4.529, 4.819, -18.386], [-1.658, 1.958, -18.395], [1.109, 4.684, -17.946], [-1.797, 7.584, -17.958], [-1.779, 4.699, -17.779], [-4.662, 7.571, -17.816], [1.1, 1.828, -17.77], [-4.738, 10.505, -17.786], [-6.818, 8.345, -16.18], [-4.15, 5.32, -16.019], [-1.173, 2.367, -16.031], [0.354, 6.842, -16.123], [-2.541, 7.021, -15.792], [0.562, 3.94, -15.755], [3.481, 3.945, -15.948], [-2.572, 9.891, -16.057], [-1.942, 4.542, -14.171], [-6.536, 8.738, -13.532], [-4.362, 6.619, -13.154], [-0.053, 2.123, -13.163], [-4.407, 10.945, -13.338], [0.069, 6.722, -13.099], [2.162, 2.376, -11.588], [-2.166, 6.709, -11.582], [-2.194, 10.694, -11.615], [2.199, 6.46, -11.536], [-6.574, 8.72, -10.168], [-2.157, 4.401, -10.113], [-2.223, 8.725, -9.889], [2.188, 4.385, -9.899], [-4.308, 4.395, -8.508], [-8.687, 8.736, -8.498], [-0.052, 4.37, -8.472], [-4.459, 8.731, -8.492], [0.003, 2.178, -6.938], [0.003, 6.573, -6.949], [-4.377, 6.558, -6.936], [-4.374, 10.922, -6.947], [-2.185, 10.925, -5.408], [2.185, 2.185, -5.408], [-2.185, 2.185, -5.408], [-2.185, 6.555, -5.408], [-6.555, 8.74, -3.863], [2.185, 4.37, -3.863], [-2.185, 4.37, -3.863], [-2.185, 8.74, -3.863], [0.0, 8.74, -2.318], [-4.37, 8.74, -2.318], [0.0, 0.0, -2.318], [0.0, 4.37, -2.318], [-4.37, 6.555, -0.772], [-4.37, 10.925, -0.772], [0.0, 2.185, -0.772], [0.0, 6.555, -0.772], [-2.185, 2.185, 0.772], [-2.185, 6.555, 0.772], [-2.185, 10.925, 0.772], [2.185, 2.185, 0.772], [-2.185, 4.37, 2.318], [-2.185, 8.74, 2.318], [-6.555, 8.74, 2.318], [2.185, 4.37, 2.318], [0.0, 0.0, 3.863], [0.0, 4.37, 3.863], [-4.37, 4.37, 3.863], [-4.37, 8.74, 3.863], [0.0, 2.185, 5.408], [0.0, 6.555, 5.408], [-4.37, 6.555, 5.408], [-4.37, 10.925, 5.408], [-2.174, 10.93, 6.934], [2.175, 2.245, 6.944], [-2.176, 2.134, 6.958], [-2.196, 6.541, 6.94], [-6.575, 8.779, 8.42], [-2.156, 4.336, 8.458], [-2.178, 8.737, 8.479], [2.175, 4.366, 8.598], [-4.417, 8.86, 9.939], [0.045, 8.632, 9.968], [-4.298, 13.059, 10.057], [-0.063, 4.396, 10.117], [-4.373, 6.574, 11.318], [0.02, 2.142, 11.628], [-4.243, 10.905, 11.746], [-0.117, 6.585, 11.819], [-2.156, 8.768, 12.552], [2.219, 3.086, 12.917], [2.206, 5.851, 12.994], [-2.833, 5.041, 13.364], [-6.01, 8.051, 13.352], [-3.555, 7.446, 14.719], [-0.55, 4.397, 14.867], [-5.244, 5.707, 14.83], [-6.584, 10.349, 14.927], [-2.23, 2.804, 14.998], [-8.204, 8.709, 15.048], [-3.688, 10.287, 15.294], [-0.687, 7.254, 15.29], [2.193, 4.432, 15.539], [-0.014, 2.218, 16.906], [-2.918, 5.109, 16.863], [-5.851, 8.051, 16.861], [-5.866, 10.918, 17.087], [-0.074, 5.091, 17.078], [-2.965, 7.984, 16.969], [-4.229, 12.553, 17.431], [1.577, 6.712, 17.445], [-1.34, 9.634, 17.258], [2.027, 4.258, 18.891], [-0.899, 7.196, 18.843], [-3.766, 10.076, 18.838], [-6.961, 9.809, 18.878], [-1.133, 4.018, 18.887], [-4.024, 6.941, 18.837], [-4.244, 12.53, 20.303], [1.554, 6.732, 20.278], [-1.339, 9.635, 20.319], [-5.884, 10.884, 20.734], [-0.083, 5.087, 20.741], [-2.98, 7.995, 20.726], [0.005, 2.234, 20.868], [-2.925, 5.159, 20.847], [-5.81, 8.05, 20.844], [2.191, 4.416, 22.396], [-0.725, 7.343, 22.426], [-3.627, 10.249, 22.418], [-8.047, 8.736, 22.565], [-2.232, 2.92, 22.558], [-5.144, 5.828, 22.584], [-6.399, 10.378, 23.051], [-0.592, 4.568, 23.056], [-3.504, 7.47, 23.02], [-0.166, 2.059, 24.408], [-3.088, 4.997, 24.458], [-5.98, 7.885, 24.46], [-4.74, 12.065, 24.435], [1.088, 6.212, 24.429], [-1.824, 9.161, 24.494]]}}], "notes_on_the_results": {"notes": ["the search could add or remove atoms at the chemical potentials given, as if from a reservoir, and the interface energy includes what that gained; had the two crystals been their only source, with pure elements left over, the same cells would give 0.98 J/m², or less if those elements reacted in turn"]}, "run_times": ["structure search with the learned potential PET-MAD (140 atoms): 647 s on 16 vCPUs (AMD EPYC).", "r²SCAN relaxation in our DFT code (140 atoms): 582 s on 16 vCPUs (Intel Xeon).", "r²SCAN single point in our DFT code (140 atoms): 598 s on 16 vCPUs (AMD EPYC)."]}